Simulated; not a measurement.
{"formula": "Ta3PdCu", "space_group": "I4mm", "property": "surface energy and work function", "of": {"face": "(1 0 3)", "terminations": ["Cu, with Pd at 0.62 Å beneath it as cut", "Ta, with Ta at 0.50 Å, Ta at 0.96 Å and Pd at 1.51 Å beneath it as cut"]}, "method": {"name": "r²SCAN on a slab", "program": "dft", "known_error": "In our r²SCAN tests, work functions were 0.2 eV too low on average and up to 0.7 (37 faces of 16 crystals), and five elements' mean surface energies within 21% of measurement; compounds' are untested."}, "notes": ["The surface stress is rough: in our test on one face of a metal, it went from 0.8 to 1.9 N/m with the mesh and the thickness.", "The cut breaks 27.2 Ta–Ta (2.81 to 3.28 Å), 10.2 Ta–Cu (2.71 to 2.85 Å), 10.2 Ta–Pd (2.76 to 3.14 Å) and 6.8 Pd–Cu (2.69 Å) bonds per nm², for the two new faces together.", "The slab's two sides differ, so its energy and stress are their means, and any pair of numbers is in the order of the terminations.", "The slab is bare and stoichiometric. A learned potential (PET-OMat) chose its cut and starting positions, from which r²SCAN relaxed it, with its middle held. A reconstruction may have been missed, and no other thickness was tried.", "The values leave out spin–orbit coupling."], "values": {"mean_surface_energy_J_per_m2": 2.65, "work_function_eV": [4.45, 4.22], "mean_tensile_surface_stress_averaged_over_directions_N_per_m": 2.1, "outer_atoms_move_out_from_slab_middle_A": [{"Cu": -0.19}, {"Ta": -0.18}]}, "structure": {"cell": {"a": 3.279, "c": 14.979}, "sites": [["Ta", "2a", 0, 0, 0], ["Ta", "2a", 0, 0, 0.2163], ["Ta", "2a", 0, 0, 0.6062], ["Pd", "2a", 0, 0, 0.816], ["Cu", "2a", 0, 0, 0.4069]], "relaxed_in": "r²SCAN", "starting_structure": "a guess, made by putting other elements into another crystal's structure, and relaxing or resizing it with learned potentials", "slab": {"atoms": 30, "thickness_A": 16.4, "surface_cell": {"a": 3.28, "b": 9.11, "gamma": 100.4}}}, "ground_state": {"method": "r²SCAN", "program": "dft", "energy_above_hull_meV_per_atom": 0, "magnetic_order": "none"}, "notes_on_the_results": {"notes": ["Another cut of this face gives 2.65 J/m², as the mean of its two sides."]}, "run_times": {"this_property": ["The learned potential PET-OMat, first guess at the structure, which DFT may not use (5 atoms): 7 s on 4 vCPUs (AMD EPYC).", "The learned potential PET-OMat, screening and relaxations of candidate slabs, 3 runs (at most 112 atoms): from 26 s (1 face) to 2.4 min (14 faces) on 16 vCPUs, summing to 3.4 min.", "r²SCAN relaxation in a fixed cell, 5 runs (cell with vacuum): from 10 s (10 atoms, 121 k-points, 5 steps) to 6.0 min (60 atoms, 33 k-points, 7 steps) on 16 vCPUs, summing to 11 min.", "r²SCAN single point, 4 runs: from 29 s (10 atoms, 289 k-points, cell with vacuum) to 1.7 min (5 atoms, 2,499 k-points) on 4 vCPUs (AMD EPYC), summing to 4.5 min.", "r²SCAN single point, 5 runs: from 24 s (10 atoms, 1,632 k-points) to 2.4 min (60 atoms, 68 k-points, cell with vacuum) on 16 vCPUs (AMD EPYC), summing to 6.7 min.", "Together these used 5.8 vCPU-hours.", "These runs were for 5 cuts of its faces together."]}}